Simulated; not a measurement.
{"series": "Loss of py from Ga(py)Z3 as a neutral molecule, in the gas", "what_changes": "the ligand Z, which stays", "about": "These values are gathered from the members' own records, and the series may have further members that aren't given here. A pair of members is compared in the methods that have both. The methods disagree on it if two put it in opposite orders, each by more than any stated margin, and it's otherwise too close to tell if one is within that margin. Signs are counted likewise. A percentage is null where the mean size is within the margin. Agreement between methods doesn't show that they're right.", "quantities": [{"quantity": "the reaction's enthalpy at 298 K, in kJ/mol", "methods_and_checks": ["Single points, in Gaussian bases, on PBE0-D3(BJ) structures, with shared vibrational and spin–orbit terms. CCSD(T) is in a triple-zeta basis, with MP2's correction to quadruple zeta. A member may never have been made. The check that follows covers only the members that are marked as within it. On 25 measured binding enthalpies of neutral ligands (mostly CO on transition metals, and amines and ethers on group 13), ωB97M-V is off by a mean of 13 kJ/mol (12%), and misses the marks that were set beforehand."], "members": [{"member": "GaH3(py) (Z = H)", "note": "It's within the check.", "ωB97M-V": 91.3, "PBE0-D3(BJ)": 94.8, "r²SCAN-D4": 99.9, "ωB97M(2)": 96.6, "CCSD(T)": 97.0}, {"member": "GaMe3(py) (Z = Me)", "note": "It's within the check.", "ωB97M-V": 76.1, "PBE0-D3(BJ)": 75.5, "r²SCAN-D4": 79.7, "ωB97M(2)": 80.4, "CCSD(T)": 81.7}, {"member": "GaEt3(py) (Z = Et)", "note": "It's within the check.", "ωB97M-V": 80.2, "PBE0-D3(BJ)": 78.5, "r²SCAN-D4": 82.2, "ωB97M(2)": 84.0, "CCSD(T)": 85.1}, {"member": "GaF3(py) (Z = F)", "note": "It's within the check.", "ωB97M-V": 166.5, "PBE0-D3(BJ)": 165.5, "r²SCAN-D4": 170.6, "ωB97M(2)": 168.7, "CCSD(T)": 171.5}, {"member": "GaCl3(py) (Z = Cl)", "note": "It's within the check.", "ωB97M-V": 143.2, "PBE0-D3(BJ)": 143.2, "r²SCAN-D4": 144.9, "ωB97M(2)": 147.5, "CCSD(T)": 147.1}, {"member": "GaBr3(py) (Z = Br)", "note": "It's within the check.", "ωB97M-V": 134.8, "PBE0-D3(BJ)": 134.7, "r²SCAN-D4": 134.6, "ωB97M(2)": 140.2, "CCSD(T)": 140.9}], "agreement": {"margin": 4.0, "all methods": {"on_each_member's_sign": {"agree": 6, "disagree": 0}, "on_each_pair's_order": {"agree": 14, "disagree": 0, "too_close_to_tell": 1}}, "PBE0-D3(BJ) against ωB97M-V": {"on_each_member's_sign": {"agree": 6, "disagree": 0}, "on_each_pair's_order": {"agree": 14, "disagree": 0, "too_close_to_tell": 1}, "mean_difference": 0.0167, "mean_absolute_difference_as_percent_of_the_mean_size": 1.0, "mean_absolute_difference_in_changes_between_members_as_percent_of_their_mean_size": 4.3}, "r²SCAN-D4 against ωB97M-V": {"on_each_member's_sign": {"agree": 6, "disagree": 0}, "on_each_pair's_order": {"agree": 14, "disagree": 0, "too_close_to_tell": 1}, "mean_difference": 3.3, "mean_absolute_difference_as_percent_of_the_mean_size": 2.9, "mean_absolute_difference_in_changes_between_members_as_percent_of_their_mean_size": 7.7}, "ωB97M(2) against ωB97M-V": {"on_each_member's_sign": {"agree": 6, "disagree": 0}, "on_each_pair's_order": {"agree": 14, "disagree": 0, "too_close_to_tell": 1}, "mean_difference": 4.22, "mean_absolute_difference_as_percent_of_the_mean_size": 3.7, "mean_absolute_difference_in_changes_between_members_as_percent_of_their_mean_size": 3.0}, "CCSD(T) against ωB97M-V": {"on_each_member's_sign": {"agree": 6, "disagree": 0}, "on_each_pair's_order": {"agree": 14, "disagree": 0, "too_close_to_tell": 1}, "mean_difference": 5.2, "mean_absolute_difference_as_percent_of_the_mean_size": 4.5, "mean_absolute_difference_in_changes_between_members_as_percent_of_their_mean_size": 2.0}}}, {"quantity": "the length of the bond that breaks, in Å", "methods_and_checks": ["Relaxed in PBE0-D3(BJ), in the DFT code. On 33 measured gas-phase bond lengths, PBE0-D3(BJ) is off by a mean of 0.009 Å (0.5%), and passes the marks that were set beforehand."], "members": [{"member": "GaH3(py) (Z = H)", "PBE0-D3(BJ)": 2.117}, {"member": "GaMe3(py) (Z = Me)", "PBE0-D3(BJ)": 2.16}, {"member": "GaEt3(py) (Z = Et)", "PBE0-D3(BJ)": 2.154}, {"member": "GaF3(py) (Z = F)", "PBE0-D3(BJ)": 2.012}, {"member": "GaCl3(py) (Z = Cl)", "PBE0-D3(BJ)": 2.035}, {"member": "GaBr3(py) (Z = Br)", "PBE0-D3(BJ)": 2.043}]}]}